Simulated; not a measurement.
{"subject": "Diffusion of one Sb adatom at a B step (with a triangular microfacet) of Al(111)", "series": ["Adatoms at a B step (with a triangular microfacet) of Al(111), in which the adatom changes", "Sb adatoms at a B step (with a triangular microfacet) of metals' close-packed faces, in which the substrate's metal changes"], "substrate": "The cell has Al₉₆ and one adatom, in 11.28 × 13.23 Å at 90°, and is 25.3 Å high. It was cut from the fcc crystal (a = 3.990 Å in r²SCAN+rVV10), with close-packed rows along x, and its lowest 48 atoms are held. The slab is the vicinal (3 3 2) face, whose straight steps have no kinks and lie only five or six rows apart. The clean slab was relaxed in each semilocal method, also from one random shake, which found nothing lower by over 0.02 eV. No other reconstruction was tried, whatever the real face does.", "method": {"r²SCAN+rVV10": "Plane-wave PAW in the DFT code, with a cutoff of 450 eV (the middle of a smooth one), 3 × 3 k-points centred on Γ, Gaussian smearing of 0.15 eV extrapolated to zero, and a dipole correction. Sites and saddles were run without spin, unless a test of each found a lower magnetic state. Each site and saddle is converged to 0.03 eV/Å on DFT's own forces, and each saddle's DFT curvature along its path is negative or nearly zero, unless a doubt says otherwise. Forces had an SCF tolerance of 1e-6 eV an atom, which is looser than the default. Each energy had the default, and the program's search for lower electronic states.", "PBEsol": "Converged in the same way at its own lattice constant (+0.6%), with a cutoff of 420 eV. Its points began at r²SCAN+rVV10's, and it had no search of its own for other sites or paths.", "RPBE": "Converged in the same way at its own lattice constant (+1.9%), with a cutoff of 420 eV. Its points began at r²SCAN+rVV10's, and it had no search of its own for other sites or paths.", "search": "The learned potential PET-MAD-S v1.6.0, corrected to this case's 32 r²SCAN+rVV10 points, proposed the structures. From 19 unlike places it found 7 sites and traced 7 paths between sites. Exchange with the surface's atoms isn't covered. Every energy here is DFT's, but which sites a saddle joins, and the stability of each point in other directions, rest on that corrected potential.", "left_out": "The energies have no zero-point or thermal part, and no spin–orbit coupling. The cell is neutral, and the surface has no defects but those named."}, "known_errors": ["Against 5 measured barriers along steps, r²SCAN+rVV10's median error is 35% (0.27 eV), and against 10 measured Ehrlich–Schwoebel barriers it is 0.15 eV (120% of their mean size), with 0.68 eV the worst. PBEsol's are 39% and 136%, and RPBE's 30% and 98%. Always guessing the median measured value would err by 18% and 0.05 eV (44%), so both miss our marks. It was noticed afterwards that one measured descent probably counts from a trap at the step's brink. Counted so, r²SCAN+rVV10's median error falls to 0.10 eV (85%), which still misses. Real steps have kinks, at which descent can be easier. On flat faces, mostly of metals, r²SCAN+rVV10's barriers have a median error of 26% against 87 measurements, which misses our mark of 20%.", "Against 26 measured adsorption energies of metal atoms, nearly all on metals, r²SCAN+rVV10's median error is 26% (0.53 eV; always guessing the measured median gives 15%), and it binds too strongly in 21. That misses our mark of 10%.", "A harder search from other starts, begun on another potential, was made for 7 random cases of this sort (1 slower one had not ended, and may do worse). It changed none of 27 barriers by over 0.03 eV, and 1 more had a value in only one of the searches. Rearranged structures are only met by chance, and it met one over 0.1 eV below the usual search's lowest in none of those cases.", "In 4 random cases at steps, one more layer with a finer k-mesh and more vacuum changed barriers by a mean of 0.02 eV (4% of their mean size) and at most 0.05 eV, and adsorption energies by a mean of 0.01 eV (1% or less of their mean size) and at most 0.01 eV. It changed one case's Ehrlich–Schwoebel barriers by more, from +0.09 to -0.06 eV by a hop, and from -0.07 to -0.16 by exchange. Wider terraces weren't tried. "], "meanings": "An adsorption energy is from the clean slab and the free atom, and is negative where the atom binds. The terrace's hop runs along the step, between the first and second rows behind the edge's own. A barrier for descending counts from the lowest site at the brink, or from the terrace's if the brink has none. An Ehrlich–Schwoebel barrier is the descent's saddle less that of the terrace's hop. In an exchange the adatom takes the place of an atom of the edge, and pushes it out to the step's foot. Exchange on the terrace and along the foot isn't covered, though on some (100) faces it is the terrace's easier move.", "energies_eV": {"barrier for hopping on the terrace": {"r²SCAN+rVV10": 0.197, "PBEsol": 0.185, "RPBE": 0.204}, "barrier for hopping along the step's foot": {"r²SCAN+rVV10": 0.526, "PBEsol": 0.563, "RPBE": 0.482}, "barrier for descending by a hop": {"r²SCAN+rVV10": 0.453, "PBEsol": 0.437, "RPBE": 0.388}, "Ehrlich–Schwoebel barrier, by a hop": {"r²SCAN+rVV10": 0.08, "PBEsol": 0.105, "RPBE": -0.004}, "energy at the step's foot, from the terrace": {"r²SCAN+rVV10": -0.346, "PBEsol": -0.378, "RPBE": -0.255}, "adsorption energy at the step's foot": {"r²SCAN+rVV10": -3.554, "PBEsol": -3.842, "RPBE": -2.99}}, "agreement_between_methods": ["The barrier for hopping along the step's foot spans 0.081 eV among these 3 methods, or 15% of their mean size.", "The adsorption energy at the step's foot spans 0.852 eV among these 3 methods, or 25% of their mean size."], "rates_per_second": {"about": "At 25, 100, 250 and 400 °C, for crossing one copy of that saddle from the site that its barrier counts from, by transition-state theory with no tunnelling or recrossing. Every method takes r²SCAN+rVV10's prefactors, which treat the adatom alone, on a held slab, as a quantum harmonic oscillator. The prefactors haven't been checked against measurements, and an error of 0.1 eV in a barrier changes a rate 49-fold at 25 °C and 5.6-fold at 400 °C.", "hopping on the terrace": {"prefactor": "2.1e12, 2.1e12, 2.1e12, 2.1e12 (from vibrations of 2.3, 2.5 and 4.4 THz at the site, and 2.8 and 4.3 THz across the saddle)", "r²SCAN+rVV10": "9.7e8, 4.5e9, 2.6e10, 6.9e10", "PBEsol": "1.5e9, 6.6e9, 3.4e10, 8.5e10", "RPBE": "7.4e8, 3.6e9, 2.2e10, 6.1e10", "fastest_over_slowest": "2.1, 1.8, 1.5, 1.4"}, "hopping along the step's foot": {"prefactor": "1.2e12, 1.2e12, 1.2e12, 1.2e12 (from vibrations of 1.9, 2.1 and 3.6 THz at the site, and 2.8 and 4.2 THz across the saddle)", "r²SCAN+rVV10": "1.5e3, 9.3e4, 1.0e7, 1.4e8", "PBEsol": "3.6e2, 2.9e4, 4.5e6, 7.2e7", "RPBE": "8.4e3, 3.7e5, 2.7e7, 2.9e8", "fastest_over_slowest": "23, 12, 6, 4"}, "descending by a hop": {"prefactor": "1.9e12, 1.9e12, 1.9e12, 1.9e12 (from vibrations of 2.1, 3.0 and 4.5 THz at the site, and 3.6 and 4.3 THz across the saddle)", "r²SCAN+rVV10": "4.2e4, 1.4e6, 8.1e7, 7.6e8", "PBEsol": "7.7e4, 2.4e6, 1.2e8, 1.0e9", "RPBE": "5.2e5, 1.1e7, 3.4e8, 2.3e9", "fastest_over_slowest": "13, 7.5, 4.2, 3.1"}}, "sites_and_saddles_in_r²SCAN+rVV10": {"terrace site": {"nearest_neighbours_A": "1 Al at 2.68, 2 Al at 2.69", "distance_beyond_the_edge's_row_A": -3.14, "height_over_the_edge's_row_A": 2.17, "most_displaced_atom_of_the_slab": "Al, by 0.15 Å", "adatom's_Hirshfeld_moment_muB": 0.0, "change_in_the_work_function_eV": 0.15, "atoms_around_the_adatom_A": "Sb 0.00 0.00 0.00; Al 0.00 -1.35 -2.32; Al 1.51 1.17 -1.89; Al -1.51 1.17 -1.89; Al 0.00 3.56 -1.61; Al 2.86 -1.25 -2.43; Al -2.86 -1.25 -2.43"}, "saddle on the terrace": {"energy_over_the_terrace_site_eV": 0.197, "nearest_neighbours_A": "1 Al at 2.64, 1 Al at 2.66, 1 Al at 2.98", "distance_beyond_the_edge's_row_A": -3.66, "height_over_the_edge's_row_A": 2.1, "most_displaced_atom_of_the_slab": "Al, by 0.21 Å", "adatom's_Hirshfeld_moment_muB": 0.0, "change_in_the_work_function_eV": 0.11, "adatom's_rough_share_of_the_motion_along_the_path": 0.85, "atoms_around_the_adatom_A": "Sb 0.00 0.00 0.00; Al 0.91 -0.89 -2.31; Al -0.72 1.79 -1.83; Al -1.98 -0.73 -2.10; Al 2.17 1.59 -1.71; Al -0.62 -3.17 -2.75"}, "site at the brink": {"energy_over_the_terrace_site_eV": -0.176, "nearest_neighbours_A": "2 Al at 2.65, 1 Al at 2.74", "distance_beyond_the_edge's_row_A": -0.38, "height_over_the_edge's_row_A": 2.07, "most_displaced_atom_of_the_slab": "Al, by 0.23 Å", "adatom's_Hirshfeld_moment_muB": 0.0, "change_in_the_work_function_eV": 0.16, "atoms_around_the_adatom_A": "Sb 0.00 0.00 0.00; Al -1.62 0.80 -1.94; Al 1.62 0.80 -1.94; Al 0.00 -1.63 -2.20; Al 2.87 -1.63 -2.41; Al -2.87 -1.63 -2.41"}, "saddle of the descent by a hop": {"energy_over_the_terrace_site_eV": 0.277, "nearest_neighbours_A": "2 Al at 2.57", "distance_beyond_the_edge's_row_A": 1.03, "height_over_the_edge's_row_A": 1.7, "most_displaced_atom_of_the_slab": "Al, by 0.26 Å", "adatom's_Hirshfeld_moment_muB": 0.0, "change_in_the_work_function_eV": 0.23, "adatom's_rough_share_of_the_motion_along_the_path": 0.87, "atoms_around_the_adatom_A": "Sb 0.00 0.00 0.00; Al 1.67 -0.69 -1.83; Al -1.67 -0.69 -1.83; Al 0.00 -3.01 -2.18; Al 0.00 0.66 -3.82; Al 4.31 -0.74 -1.90; Al -4.31 -0.74 -1.90; Al 2.86 -3.10 -2.26; Al -2.86 -3.10 -2.26"}, "site at the step's foot": {"energy_over_the_terrace_site_eV": -0.346, "nearest_neighbours_A": "2 Al at 2.77, 1 Al at 2.87, 2 Al at 3.02", "distance_beyond_the_edge's_row_A": 2.37, "height_over_the_edge's_row_A": 0.24, "most_displaced_atom_of_the_slab": "Al, by 0.12 Å", "adatom's_Hirshfeld_moment_muB": 0.0, "change_in_the_work_function_eV": 0.06, "atoms_around_the_adatom_A": "Sb 0.00 0.00 0.00; Al 1.51 -2.24 -0.61; Al -1.51 -2.24 -0.61; Al 0.00 -0.95 -2.71; Al -1.43 1.46 -2.22; Al 1.43 1.46 -2.22; Al -2.86 -0.92 -2.71; Al 2.86 -0.92 -2.71"}, "saddle along the step's foot": {"energy_over_the_terrace_site_eV": 0.179, "nearest_neighbours_A": "1 Al at 2.64, 1 Al at 2.66, 1 Al at 2.95", "distance_beyond_the_edge's_row_A": 4.53, "height_over_the_edge's_row_A": -0.23, "most_displaced_atom_of_the_slab": "Al, by 0.20 Å", "adatom's_Hirshfeld_moment_muB": 0.0, "change_in_the_work_function_eV": 0.08, "adatom's_rough_share_of_the_motion_along_the_path": 0.84, "atoms_around_the_adatom_A": "Sb 0.00 0.00 0.00; Al 0.93 -0.87 -2.31; Al -0.69 1.82 -1.81; Al -1.95 -0.73 -2.09; Al 2.21 1.63 -1.72; Al -0.59 -3.18 -2.65"}}, "clean_surface": {"work_function_eV": {"r²SCAN+rVV10": 4.13, "PBEsol": 4.11, "RPBE": 3.99}}, "free_atom": {"moment_muB": {"r²SCAN+rVV10": 3.0, "PBEsol": 3.0, "RPBE": 3.0}}, "run_times": ["r²SCAN+rVV10 relaxation of a bulk metal in the DFT code (1 atoms): 7 s on 8 vCPUs (AMD EPYC).", "r²SCAN+rVV10 relaxation of a clean slab (96 atoms): 130 s on 16 vCPUs (AMD EPYC).", "search for sites and paths on the learned potential PET-MAD-S v1.6.0 (97 atoms): 461 s on 8 vCPUs (AMD EPYC).", "r²SCAN+rVV10 single points that steer the search in the DFT code, 5 runs (97 atoms): 12 to 21 s each on one H100.", "search for sites and paths on the learned potential PET-MAD-S v1.6.0, corrected to the DFT points so far, 3 runs (97 atoms): 241 to 393 s each on 8 vCPUs (AMD EPYC, Intel Xeon).", "r²SCAN+rVV10 points that settle a minimum, and its search for lower states, in the DFT code, 3 runs (97 atoms): 31 to 47 s each on one H100.", "r²SCAN+rVV10 points that settle a saddle, and its search for lower states, in the DFT code, 4 runs (97 atoms): 26 to 56 s each on one H100.", "r²SCAN+rVV10 single point of a clean slab, with the search for lower states, in the DFT code (96 atoms): 420 s on 16 vCPUs (Intel Xeon Platinum 8488C).", "r²SCAN+rVV10 states of a free atom in the DFT code (1 atoms): 40 s on 8 vCPUs (AMD EPYC).", "r²SCAN+rVV10 single points for the adatom's vibrations in the DFT code, 6 runs (97 atoms): 17 to 31 s each on one H100.", "PBEsol relaxation of a bulk metal in the DFT code (1 atoms): 5 s on 8 vCPUs (AMD EPYC).", "PBEsol relaxation of a clean slab, 2 runs (96 atoms): 25 to 84 s each on 16 vCPUs (AMD EPYC).", "PBEsol single point of a clean slab, with the search for lower states, in the DFT code (96 atoms): 185 s on 16 vCPUs (Intel Xeon 6975P-C).", "PBEsol states of a free atom in the DFT code (1 atoms): 12 s on 8 vCPUs (AMD EPYC).", "PBEsol points that settle a minimum, and its search for lower states, in the DFT code, 3 runs (97 atoms): 24 to 44 s each on one H100.", "PBEsol points that settle a saddle, and its search for lower states, in the DFT code, 4 runs (97 atoms): 29 to 37 s each on one H100.", "RPBE relaxation of a bulk metal in the DFT code (1 atoms): 6 s on 8 vCPUs (AMD EPYC).", "RPBE relaxation of a clean slab, 2 runs (96 atoms): 47 to 169 s each on 16 vCPUs (Intel Xeon, Intel Xeon 6975P-C).", "RPBE single point of a clean slab, with the search for lower states, in the DFT code (96 atoms): 133 s on 16 vCPUs (AMD EPYC).", "RPBE states of a free atom in the DFT code (1 atoms): 14 s on 8 vCPUs (AMD EPYC).", "RPBE points that settle a minimum, and its search for lower states, in the DFT code, 3 runs (97 atoms): 21 to 65 s each on one H100.", "RPBE points that settle a saddle, and its search for lower states, in the DFT code, 4 runs (97 atoms): 24 to 49 s each on one H100."]}